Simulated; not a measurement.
{"formula": "MgMn5Cr(PO4)6", "space_group": "P1", "property": "relaxed structure and formation energy", "method": {"name": "r²SCAN+U (U = 1.7 eV on Mn and 1 eV on Cr)", "program": "dft", "known_error": "On oxides and halides with a U in our tests, it missed measured formation enthalpies by 0.03 eV per atom and volumes by 1% on average. Its competing phases and elements may have used any of our builds. Put on one zero, their energies agreed within 0.13 meV per atom in nine of ten, but about one magnetic run in fifty ended in another state."}, "notes": ["DFT took every step of the relaxation. No distortion of lower symmetry was looked for, except any that an order of spins or orbitals brings, so the crystal may be unstable against one.", "The hull is built from a list of measured and predicted phases of these elements, in the same method. Most of those were relaxed by a learned potential and then loosely by DFT, which in a few left the potential's cell as it was.", "The energies of the metals with a U, and of O₂, F₂ and Cl₂, each have a shift that is fitted to measured formation enthalpies.", "A label such as Mn1 counts that element's sites, in the structure's order.", "The formation energy is relative to hcp Mg, Mn's fitted energy, Cr's fitted energy, black P (measured enthalpies usually start from red P or else from white P, which lies higher) and O₂'s fitted energy.", "In our tests on oxides, the gap in r²SCAN with a U missed measured ones by 0.5 eV on average, and was about as often too wide as too narrow.", "r²SCAN+U can choose the wrong magnetic order, or give one to a crystal that really has none."], "caution": "Some of these results are doubtful; see the notes after them.", "structure": {"cell": {"a": 8.458, "b": 8.223, "c": 8.552, "alpha": 92.51, "beta": 116.14, "gamma": 119.51}, "sites": [["Mg", "1a", 0.0087, 0.0095, 0.017], ["Mn", "1a", 0.1813, 0.4776, 0.2757], ["Mn", "1a", 0.5664, 0.7781, 0.9592], ["Mn", "1a", 0.6131, 0.2894, 0.4896], ["Mn", "1a", 0.8368, 0.0924, 0.5772], ["Mn", "1a", 0.8388, 0.5906, 0.1726], ["Cr", "1a", 0.1809, 0.9841, 0.7724], ["P", "1a", 0.0879, 0.5739, 0.575], ["P", "1a", 0.1222, 0.1045, 0.4013], ["P", "1a", 0.3672, 0.8827, 0.1583], ["P", "1a", 0.4094, 0.3841, 0.0928], ["P", "1a", 0.6876, 0.6807, 0.6811], ["P", "1a", 0.6865, 0.1692, 0.8758], ["O", "1a", 0.0522, 0.0438, 0.5402], ["O", "1a", 0.0909, 0.59, 0.3933], ["O", "1a", 0.0505, 0.7274, 0.6167], ["O", "1a", 0.0617, 0.2491, 0.3416], ["O", "1a", 0.2278, 0.673, 0.1532], ["O", "1a", 0.2806, 0.2482, 0.8944], ["O", "1a", 0.2209, 0.939, 0.0245], ["O", "1a", 0.232, 0.3312, 0.1367], ["O", "1a", 0.2851, 0.5968, 0.7251], ["O", "1a", 0.3592, 0.2004, 0.4866], ["O", "1a", 0.4485, 0.0614, 0.7989], ["O", "1a", 0.5239, 0.9089, 0.1021], ["O", "1a", 0.4989, 0.6556, 0.5169], ["O", "1a", 0.5773, 0.36, 0.2354], ["O", "1a", 0.5102, 0.0245, 0.3605], ["O", "1a", 0.5479, 0.6001, 0.1032], ["O", "1a", 0.6945, 0.6898, 0.8683], ["O", "1a", 0.7382, 0.5328, 0.6561], ["O", "1a", 0.7392, 0.1963, 0.7249], ["O", "1a", 0.7571, 0.0298, 0.9519], ["O", "1a", 0.8213, 0.3635, 0.0329], ["O", "1a", 0.8907, 0.9004, 0.7376], ["O", "1a", 0.8911, 0.3641, 0.5276], ["O", "1a", 0.9935, 0.9188, 0.23]], "relaxed_in": "r²SCAN+U (U = 1.7 eV on Mn and 1 eV on Cr)", "before_relaxation": {"source": "a calculated one from the Materials Project", "space_group": "P1", "cell": {"a": 8.514, "b": 8.581, "c": 8.657, "alpha": 92.19, "beta": 117.07, "gamma": 118.94}, "sites": [["Mg", "1a", 0, 0, 0], ["Mn", "1a", 0.1813, 0.4978, 0.2815], ["Mn", "1a", 0.57, 0.7661, 0.9633], ["Mn", "1a", 0.6097, 0.2856, 0.4928], ["Mn", "1a", 0.8649, 0.1202, 0.598], ["Mn", "1a", 0.8719, 0.6133, 0.135], ["Cr", "1a", 0.1759, 0.9863, 0.7729], ["P", "1a", 0.0853, 0.5813, 0.5812], ["P", "1a", 0.1232, 0.1041, 0.3956], ["P", "1a", 0.3634, 0.8827, 0.1642], ["P", "1a", 0.3923, 0.3908, 0.0928], ["P", "1a", 0.6812, 0.6794, 0.6726], ["P", "1a", 0.6893, 0.1669, 0.8836], ["O", "1a", 0.0587, 0.0612, 0.5401], ["O", "1a", 0.059, 0.5709, 0.3882], ["O", "1a", 0.0592, 0.7375, 0.6244], ["O", "1a", 0.0903, 0.2556, 0.332], ["O", "1a", 0.1974, 0.7172, 0.1888], ["O", "1a", 0.2067, 0.2134, 0.9106], ["O", "1a", 0.2268, 0.9412, 0.0201], ["O", "1a", 0.2676, 0.4539, 0.1278], ["O", "1a", 0.2894, 0.6034, 0.7229], ["O", "1a", 0.3535, 0.1619, 0.4866], ["O", "1a", 0.4607, 0.0885, 0.8271], ["O", "1a", 0.4757, 0.8293, 0.0994], ["O", "1a", 0.4821, 0.6552, 0.5225], ["O", "1a", 0.5135, 0.338, 0.2458], ["O", "1a", 0.5462, 0.0427, 0.3534], ["O", "1a", 0.5576, 0.5492, 0.0595], ["O", "1a", 0.7176, 0.7077, 0.8737], ["O", "1a", 0.7195, 0.5279, 0.6498], ["O", "1a", 0.7251, 0.1815, 0.7233], ["O", "1a", 0.7488, 0.0238, 0.956], ["O", "1a", 0.8413, 0.3599, 0.0376], ["O", "1a", 0.8751, 0.886, 0.7146], ["O", "1a", 0.8987, 0.3829, 0.5533], ["O", "1a", 0.9802, 0.923, 0.222]]}}, "values": {"formation_energy_eV_per_atom": -2.406, "energy_above_hull_meV_per_atom": 51, "band_gap_eV": 1.52, "gap_is_direct": false, "least_direct_gap_eV": 1.54, "density_g_per_cm3": 3.49, "volume_Å3_per_atom": 11.84, "magnetic_order": "ferrimagnetic", "kind_of_order_is_decided_in_this_method": false, "net_moment_μB_per_formula_unit": 9.0, "dimensions_of_bonding": 3, "is_polar": true, "nearest_neighbours_Å": {"P–O": 1.5, "Mn–O": 1.85, "Cr–O": 1.9, "Mg–O": 2.03}, "neighbours": {"Mg": "6 O at 2.03 to 2.33 Å [1 more O at 2.85 Å]", "Mn1": "6 O (5 at 1.90 to 2.14 and 1 at 2.43 Å) [MnO₆ octahedron, uneven bonds, angles 75 to 100°]", "Mn2": "5 O at 1.85 to 1.98 Å [distorted MnO₅ square pyramid]", "Mn3": "6 O at 1.87 to 2.20 Å [MnO₆ octahedron, uneven bonds, angles 77 to 109°]", "Mn4": "5 O at 2.13 to 2.29 Å", "Mn5": "6 O (5 at 2.08 to 2.40 and 1 at 2.70 Å) [distorted MnO₆ trigonal prism; 1 more O at 3.10 Å]", "Cr": "6 O at 1.90 to 2.11 Å [CrO₆ octahedron, uneven bonds, angles 78 to 103°]", "P1, P2, P3, P4, P5 and P6": "4 O at 1.50 to 1.61 Å", "O1": "1 P at 1.55 Å, 1 Cr at 2.02 Å and 1 Mn at 2.19 Å", "O2, O19 and O23": "1 P at 1.53 to 1.58 Å and 2 Mn at 1.93 to 2.20 Å", "O3, O6 and O11": "1 P at 1.51 to 1.52 Å and 1 Cr at 1.90 to 1.93 Å (P–O–Cr 137 to 162°)", "O4, O5, O9, O10, O12 and O18": "1 P at 1.50 to 1.54 Å and 1 Mn at 1.85 to 1.98 Å (P–O–Mn 135 to 157°)", "O7": "1 P at 1.56 Å, 1 Cr at 2.11 Å and 1 Mg at 2.12 Å", "O8 and O20": "1 P at 1.56 to 1.58 Å, 1 Mn at 1.92 to 1.97 Å and 1 Mg at 2.05 to 2.18 Å", "O13": "1 P at 1.50 Å and 1 Mn at 2.14 Å (P–O–Mn 152°)", "O14": "1 P at 1.52 Å and 2 Mn at 2.20 and 2.40 Å", "O15, O16 and O21": "1 P at 1.52 to 1.55 Å and 2 Mn (1 at 1.95 to 2.08 and 1 at 2.29 to 2.43 Å)", "O17": "1 P at 1.57 Å, 2 Mn at 1.94 and 2.70 Å and 1 Mg at 2.33 Å", "O22": "1 P at 1.61 Å, 1 Cr at 2.06 Å, 1 Mg at 2.08 Å and 1 Mn at 2.22 Å", "O24": "1 P at 1.56 Å, 1 Mg at 2.03 Å and 1 Mn at 2.25 Å"}, "shortest_distances_of_other_pairs_Å": {"Mn–P": 2.86, "Mn–Mn": 2.94, "Mg–Mn": 3.02, "Mg–Cr": 3.08, "Mn–Cr": 3.23}, "lowest_mixture_of_other_formulas": [{"formula": "MnPO4", "space_group": "P2_1/c", "share_of_atoms": 0.486, "formation_energy_eV_per_atom": -2.34, "structure_is_by_analogy": true}, {"formula": "MgMnP2O7", "space_group": "C2", "share_of_atoms": 0.297, "formation_energy_eV_per_atom": -2.666, "structure_is_from": "the Materials Project"}, {"formula": "Mn2P2O7", "space_group": "C2/m", "share_of_atoms": 0.149, "formation_energy_eV_per_atom": -2.459}, {"formula": "Cr2O3", "space_group": "R-3c", "share_of_atoms": 0.068, "formation_energy_eV_per_atom": -2.375, "structure_is_from": "the Materials Project"}], "energy_above_that_mixture_meV_per_atom": 51}, "notes_on_the_results": {"notes": ["The crystal's relaxation moved far from the starting structure.", "Through its 6 O, Mg shares edges with 2 Mn, 1 Cr and 1 P, and corners with 2 Mn and 4 P. Through its 5 to 6 O, each Mn shares a face with 0 to 1 Mn, edges with 0 to 1 Mg, 0 to 2 Mn, 0 to 1 Cr and 0 to 1 P, and corners with 0 to 1 Mg, 0 to 1 Mn (Mn–O–Mn 131°) and 4 to 6 P. Through its 6 O, Cr shares edges with 1 Mg and 1 Mn, and corners with 6 P. Through its 4 O, each P shares edges with 0 to 1 Mg and 0 to 1 Mn, and corners with 0 to 1 Mg, 3 to 5 Mn and 1 Cr.", "Started from a learned potential's guess instead, DFT ends with 6 of the 37 atoms over 0.15 Å from the places that are given, by up to 0.41 Å for Mn. That is 18 meV higher for all 37 atoms together, though on another k-mesh.", "No other structure of this formula was found to lie lower.", "The magnetic order is undecided, since the lowest states are too close to rank with confidence.", "Occupations of the d shells' natural orbitals, out of 1 for each spin, with U = 1 eV on Cr and 1.7 eV on Mn: Mn1, majority 1.00, 0.99 × 3, 0.43 and minority 0.22, 0.12, 0.08, 0.06, 0.05; Mn2, majority 0.99 × 4, 0.42 and minority 0.23, 0.13, 0.08, 0.07 × 2; Mn3, majority 0.99 × 3, 0.98, 0.40 and minority 0.23, 0.14, 0.09, 0.06 × 2; Mn4, majority 1.00 × 2, 0.99 × 3 and minority 0.08, 0.05, 0.03, 0.02 × 2. Other sites are left out.", "The electrons with a U may settle in several states, and this is the lowest that a search found in this cell.", "The band gap is indirect, from a point near k = (0.11, 0.22, −0.45) to a point near k = (−0.09, 0.27, 0.29). Both edges of the gap belong to the majority spin. The least direct gap within one spin lies at a point near k = (0.1, 0.34, −0.58). Here k is in the reciprocal axes of the conventional cell."]}, "run_times": {"relaxation_and_ground_state": ["The learned potential PET-OMat, first guess at the structure, which DFT may not use (37 atoms): 18 s on 4 vCPUs (AMD EPYC).", "r²SCAN+U single point, 121 runs (spin-polarised): from 15 s (37 atoms, 24 k-points, light settings) to 5.1 min (74 atoms, 72 k-points) on 16 vCPUs, summing to 78 min.", "r²SCAN+U search for the lowest filling of the orbitals, 3 runs (37 atoms, 8 k-points, spin-polarised, light settings): 39 s to 2.7 min each on 4 vCPUs (AMD EPYC), summing to 4.6 min.", "r²SCAN+U search for the lowest filling of the orbitals (37 atoms, 8 k-points, spin-polarised, light settings): 65 s on 16 vCPUs (AMD EPYC).", "r²SCAN+U relaxation, 3 runs (37 atoms, spin-polarised): from 83 s (3×3×3 k-mesh, 6 steps) to 4.8 min (48 k-points, 18 steps) on 16 vCPUs, summing to 9.0 min.", "r²SCAN+U single point with band energies, 3 runs (37 atoms, 144 k-points, spin-polarised): from 2.1 min (bands at 15 k-points) to 3.0 min (bands at 122 k-points) on 16 vCPUs (AMD EPYC), summing to 7.8 min.", "Together these used 26 vCPU-hours."]}}